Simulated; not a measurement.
{"series": "Core levels after adsorption of compounds of Ti on bare GaN(10-10)", "what_changes": "the ligands", "about": "These values are gathered from the members' own records, and the series may have further members that aren't given here. A pair of members is compared in the methods that have both. The methods disagree on it if two put it in opposite orders, each by more than any stated margin, and it's otherwise too close to tell if one is within that margin. Signs are counted likewise. A percentage is null where the mean size is within the margin. Agreement between methods doesn't show that they're right.", "quantities": [{"quantity": "Ti 2p3/2 binding energy from the clean face's vacuum level, in eV", "methods_and_checks": ["Plane-wave PAW DFT in VASP 6.6.1, as the difference of total energies with and without a core hole, corrected on a surface for the hole's periodic images. Each functional takes the same structure, which r²SCAN+rVV10 in our DFT code relaxed, mostly from a learned potential's proposal. Each element's binding energies are tied to one measured line, so the functionals' agreement on their size shows little, and it's their changes between members that test them. The runs have a frozen core, and on our test molecules r²SCAN's 2p shifts of Al, Si, P and S were on average 6 to 7% larger than all-electron PySCF's, by up to 0.6 eV, and some metals' were off by as large a share or more. A small shift whose initial- and final-state parts nearly cancel can be off by a larger one. A member with unlike atoms of an element gives the sort that its note names. Unless the quantity names an element, that atom can be of another element from one member to the next, as the one that binds comes first. Outside metals each face has its own zero, its vacuum level, so a change of binding energy between faces includes that of their potentials, and spectra wouldn't show it as it stands. Members can differ in their site and coverage, and their own records have the known errors."], "members": [{"member": "TiCl4", "note": "2p3/2 of Ti in TiCl4, bonded to 4 Cl, and to 2 N of the surface; its own record has a doubt; its sort is unchecked against measurements. Its energy was slow to settle, probably as electrons drifted into a level that the hole pulls down, so every functional's value may include some or all of that transfer.", "r²SCAN": 461.98, "HSE06": 462.21, "PBEsol": 461.72}, {"member": "Ti(NMe2)4", "note": "2p3/2 of Ti in Ti(NMe2)4, bonded to 4 N, and to N of the surface; its own record has a doubt; its sort is unchecked against measurements. Its energy was slow to settle, probably as electrons drifted into a level that the hole pulls down, so every functional's value may include some or all of that transfer.", "HSE06": 461.55, "PBEsol": 461.25}]}, {"quantity": "shift of the named atom's line from the free molecule's, in eV", "methods_and_checks": ["Plane-wave PAW DFT in VASP 6.6.1, as the difference of total energies with and without a core hole, corrected on a surface for the hole's periodic images. Each functional takes the same structure, which r²SCAN+rVV10 in our DFT code relaxed, mostly from a learned potential's proposal. Each element's binding energies are tied to one measured line, so the functionals' agreement on their size shows little, and it's their changes between members that test them. The runs have a frozen core, and on our test molecules r²SCAN's 2p shifts of Al, Si, P and S were on average 6 to 7% larger than all-electron PySCF's, by up to 0.6 eV, and some metals' were off by as large a share or more. A small shift whose initial- and final-state parts nearly cancel can be off by a larger one. A member with unlike atoms of an element gives the sort that its note names. Unless the quantity names an element, that atom can be of another element from one member to the next, as the one that binds comes first. Outside metals each face has its own zero, its vacuum level, so a change of binding energy between faces includes that of their potentials, and spectra wouldn't show it as it stands. Members can differ in their site and coverage, and their own records have the known errors."], "members": [{"member": "TiCl4", "note": "2p3/2 of Ti in TiCl4, bonded to 4 Cl, and to 2 N of the surface; counted from free TiCl4's Ti bonded to 4 Cl; its own record has a doubt; its sort is unchecked against measurements. Its energy was slow to settle, probably as electrons drifted into a level that the hole pulls down, so every functional's value may include some or all of that transfer.", "r²SCAN": -2.97, "HSE06": -2.75, "PBEsol": -2.84}, {"member": "Ti(NMe2)4", "note": "2p3/2 of Ti in Ti(NMe2)4, bonded to 4 N, and to N of the surface; counted from free Ti(NMe2)4's Ti bonded to 4 N; its own record has a doubt; its sort is unchecked against measurements. Its energy was slow to settle, probably as electrons drifted into a level that the hole pulls down, so every functional's value may include some or all of that transfer.", "HSE06": 0.99, "PBEsol": 0.94}]}, {"quantity": "shift from the substrate's own line, of a surface atom that the species has changed, in eV", "methods_and_checks": ["Plane-wave PAW DFT in VASP 6.6.1, as the difference of total energies with and without a core hole, corrected on a surface for the hole's periodic images. Each functional takes the same structure, which r²SCAN+rVV10 in our DFT code relaxed, mostly from a learned potential's proposal. Each element's binding energies are tied to one measured line, so the functionals' agreement on their size shows little, and it's their changes between members that test them. The runs have a frozen core, and on our test molecules r²SCAN's 2p shifts of Al, Si, P and S were on average 6 to 7% larger than all-electron PySCF's, by up to 0.6 eV, and some metals' were off by as large a share or more. A small shift whose initial- and final-state parts nearly cancel can be off by a larger one. A member with unlike atoms of an element gives the sort that its note names. Unless the quantity names an element, that atom can be of another element from one member to the next, as the one that binds comes first. Outside metals each face has its own zero, its vacuum level, so a change of binding energy between faces includes that of their potentials, and spectra wouldn't show it as it stands. Members can differ in their site and coverage, and their own records have the known errors."], "members": [{"member": "TiCl4", "note": "2p3/2 of surface Ga bonded to 3 N, and to Cl of the species; the mean of 2 at 0.32 and 2 at 0.97 in r²SCAN; its own record has a doubt; its sort is unchecked against measurements", "r²SCAN": 0.65, "HSE06": 0.71, "PBEsol": 0.59}, {"member": "Ti(NMe2)4", "note": "2p3/2 of surface Ga bonded to 3 N, and to N of the species; the mean of 1 at -0.06 and 1 at 0.39 in r²SCAN; its own record has a doubt; its sort is unchecked against measurements", "r²SCAN": 0.17, "HSE06": 0.2, "PBEsol": 0.12}], "agreement": {"margin": 0.1, "all methods": {"on_each_member's_sign": {"agree": 2, "disagree": 0}, "on_each_pair's_order": {"agree": 1, "disagree": 0}}, "HSE06 against r²SCAN": {"on_each_member's_sign": {"agree": 2, "disagree": 0}, "on_each_pair's_order": {"agree": 1, "disagree": 0}, "mean_difference": 0.045, "mean_absolute_difference_as_percent_of_the_mean_size": 11.0, "mean_absolute_difference_in_changes_between_members_as_percent_of_their_mean_size": 6.2}, "PBEsol against r²SCAN": {"on_each_member's_sign": {"agree": 2, "disagree": 0}, "on_each_pair's_order": {"agree": 1, "disagree": 0}, "mean_difference": -0.055, "mean_absolute_difference_as_percent_of_the_mean_size": 13.4, "mean_absolute_difference_in_changes_between_members_as_percent_of_their_mean_size": 2.1}}}]}